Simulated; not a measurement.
{"formula": "Sc6RhAg5", "space_group": "Cmmm", "property": "relaxed structure and formation energy", "method": {"name": "r²SCAN", "program": "dft", "known_error": "On alloys and other crystals with few anions or none in our tests, it missed measured formation enthalpies by 0.05 eV per atom and volumes by 1.5% on average. Its competing phases and elements may have used any of our builds. Put on one zero, their energies agreed within 0.13 meV per atom in nine of ten, but about one magnetic run in fifty ended in another state."}, "notes": ["A learned potential took the relaxation's first steps, and DFT finished it. No distortion of lower symmetry was looked for, except any that an order of spins or orbitals brings, so the crystal may be unstable against one.", "The hull is built from a list of measured and predicted phases of these elements, in the same method. Most of those were relaxed by a learned potential and then loosely by DFT, which in a few left the potential's cell as it was.", "In our tests the cohesive energies of 22 transition metals missed by 0.4 eV per atom on average, and a compound carries its elements' errors in proportion.", "The states at the Fermi level are averaged over about 0.1 eV.", "A label such as Sc1 counts that element's sites, in the structure's order.", "The formation energy is relative to hcp Sc (ferromagnetic in r²SCAN, unlike the real metal; the moments lower that metal by about 40 meV per Sc atom), fcc Rh and fcc Ag.", "Our list of phases has no other structure of this formula, so none was compared."], "structure": {"cell": {"a": 4.784, "b": 14.335, "c": 6.765}, "sites": [["Sc", "4k", 0, 0, 0.2373], ["Sc", "8n", 0, 0.3402, 0.2438], ["Rh", "2b", 0.5, 0, 0], ["Ag", "2c", 0.5, 0, 0.5], ["Ag", "4i", 0, 0.1718, 0], ["Ag", "4j", 0, 0.1688, 0.5]], "relaxed_in": "r²SCAN", "before_relaxation": {"source": "a calculated one from the Alexandria database", "space_group": "Cmmm", "cell": {"a": 4.778, "b": 14.397, "c": 6.851}, "sites": [["Sc", "4k", 0, 0, 0.236], ["Sc", "8n", 0, 0.3403, 0.2437], ["Rh", "2b", 0.5, 0, 0], ["Ag", "2c", 0.5, 0, 0.5], ["Ag", "4i", 0, 0.1722, 0], ["Ag", "4j", 0, 0.1673, 0.5]]}}, "values": {"formation_energy_eV_per_atom": -0.389, "energy_above_hull_meV_per_atom": 12, "cohesive_energy_eV_per_atom": 4.05, "band_gap_eV": 0.0, "states_at_fermi_level_per_eV_per_atom": 0.68, "unenhanced_sommerfeld_coefficient_mJ_per_K2_per_mol_of_atoms": 1.6, "density_g_per_cm3": 6.53, "volume_Å3_per_atom": 19.33, "magnetic_order": "none", "dimensions_of_bonding": 3, "is_polar": false, "nearest_neighbours_Å": {"Sc–Rh": 2.82, "Sc–Ag": 2.87}, "neighbours": {"Sc1": "2 Rh at 2.88 Å, 6 Ag (2 at 2.94, 2 at 2.98 and 2 at 3.00 Å) and 6 Sc (1 at 3.21, 4 at 3.31 and 1 at 3.55 Å)", "Sc2": "1 Rh at 2.82 Å, 7 Ag at 2.87 to 3.01 Å and 6 Sc at 3.30 to 3.52 Å", "Rh": "8 Sc (4 at 2.82 and 4 at 2.88 Å) [cube]", "Ag1": "8 Sc (4 at 2.87 and 4 at 2.98 Å), 2 Rh at 3.38 Å and 4 Ag at 3.40 Å", "Ag2": "8 Sc (4 at 2.91, 2 at 2.92 and 2 at 2.94 Å) and 4 Ag (2 at 3.28 and 2 at 3.38 Å)", "Ag3": "8 Sc (4 at 2.96, 2 at 3.00 and 2 at 3.01 Å) and 6 Ag (2 at 3.34, 2 at 3.38 and 2 at 3.40 Å)"}, "lowest_mixture_of_other_formulas": [{"formula": "ScAg", "space_group": "Pm-3m", "share_of_atoms": 0.833, "formation_energy_eV_per_atom": -0.266, "structure_is_from": "the Materials Project"}, {"formula": "ScRh", "space_group": "Pm-3m", "share_of_atoms": 0.167, "formation_energy_eV_per_atom": -1.075, "structure_is_from": "the Materials Project"}], "energy_above_that_mixture_meV_per_atom": 12}, "notes_on_the_results": {"notes": ["No lower state came from starting with parallel or opposed spins."]}, "run_times": {"relaxation_and_ground_state": ["The learned potential PET-MAD, first guess at the structure, which DFT may not use (12 atoms): 19 s on 4 vCPUs (AMD EPYC).", "r²SCAN single point, 8 runs (12 atoms): from 19 s (144 k-points, light settings) to 67 s (144 k-points, spin-polarised, light settings) on 4 vCPUs (Intel Xeon), summing to 5.8 min.", "r²SCAN single point, 3 runs: from 10 s (12 atoms, 384 k-points) to 25 s (12 atoms, 144 k-points, spin-polarised, light settings) on 16 vCPUs, summing to 56 s.", "r²SCAN relaxation (12 atoms, 160 k-points, 4 steps): 7 s on 16 vCPUs (AMD EPYC).", "r²SCAN single point with band energies (12 atoms, 192 k-points, bands at 190 k-points): 26 s on 16 vCPUs (Intel Xeon).", "Together these used 48 vCPU-minutes."]}}